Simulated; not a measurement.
{"formula": "BaCo2(AsO4)2", "space_group": "P-1", "property": "magnetic ordering temperature, exchange couplings and magnons", "method": {"name": "r²SCAN+U (U = 2.3 eV on Co) fit to collinear orders' energies, with a classical Monte Carlo", "program": "The DFT code and UppASD 6.0.2", "known_error": "On oxides and fluorides with a U it was mostly too low, and came within a quarter of the measured ordering temperature for 7 of 9 in our first test but only 1 of 11 in a second, where it gave 0.1 to 2 times the measured one, and it was far too high for a ferromagnetic iodide."}, "notes": ["The couplings are from the energies of collinear orders, with the relaxed crystal held. 22 runs were made, in cells of up to 26 atoms. The k-meshes have 30 to 60 points.", "The magnons are from linear spin-wave theory without anisotropy.", "The Curie–Weiss temperature is much rougher than an ordering temperature, and can have the wrong sign where couplings compete.", "A coupling's neighbours are the number of such pairs that an atom of its first site has, on average.", "With the same couplings, quantum spins S would have mean-field and Curie–Weiss temperatures (S + 1)/S times as large as these classical ones.", "With a U the couplings and magnons may still be too strong. Classical spins order too low, which can hide that in the temperature.", "The remaining notes are on the crystal's structure and ground state.", "In our tests on oxides, the gap in r²SCAN with a U missed measured ones by 0.5 eV on average, and was about as often too wide as too narrow.", "r²SCAN+U can choose the wrong magnetic order, or give one to a crystal that really has none."], "caution": "The crystal's structure or ground state is in some doubt; see the notes after the results.", "structure": {"cell": {"a": 5.393, "b": 5.602, "c": 6.804, "alpha": 76.73, "beta": 83.56, "gamma": 62.89}, "sites": [["Ba", "1a", 0, 0, 0], ["Co", "2i", 0.3098, 0.236, 0.3372], ["As", "2i", 0.3492, 0.3974, 0.7642], ["O", "2i", 0.0802, 0.7074, 0.6915], ["O", "2i", 0.3277, 0.2762, 0.0112], ["O", "2i", 0.3457, 0.585, 0.2864], ["O", "2i", 0.3542, 0.1538, 0.6453]], "relaxed_in": "r²SCAN+U (U = 2.3 eV on Co)", "starting_structure": "a calculated one from the Open Quantum Materials Database"}, "values": {"neel_temperature_K": 4.8, "mean_field_temperature_K": 9.4, "curie_weiss_temperature_K": -10, "model_keeps_the_order": true, "magnon_bandwidth_meV": 2.1, "fastest_magnon_speed_km_per_s": 0.95, "slowest_magnon_speed_km_per_s": 0.27, "mean_spins_with_what_they_induce_μB": {"Co": 3.0}, "chief_couplings": [{"pair": "Co–Co", "distance_Å": 3.08, "neighbours": 1, "spins": "parallel", "J_meV": 0.07}, {"pair": "Co–Co", "distance_Å": 4.14, "neighbours": 1, "spins": "parallel", "J_meV": -0.12}, {"pair": "Co–Co", "distance_Å": 5.17, "neighbours": 1, "spins": "parallel", "J_meV": 0.01}, {"pair": "Co–Co", "distance_Å": 5.24, "neighbours": 1, "spins": "parallel", "J_meV": -0.41}, {"pair": "Co–Co", "distance_Å": 5.4, "neighbours": 1, "spins": "opposed", "J_meV": -0.1}, {"pair": "Co–Co", "distance_Å": 5.4, "neighbours": 2, "spins": "parallel", "J_meV": 0.02}, {"pair": "Co–Co", "distance_Å": 5.55, "neighbours": 1, "spins": "opposed", "J_meV": 0.1}, {"pair": "Co–Co", "distance_Å": 5.59, "neighbours": 1, "spins": "opposed", "J_meV": -0.82}, {"pair": "Co–Co", "distance_Å": 5.6, "neighbours": 2, "spins": "parallel", "J_meV": 0.06}, {"pair": "Co–Co", "distance_Å": 5.74, "neighbours": 2, "spins": "parallel", "J_meV": 0.09}, {"pair": "Co–Co", "distance_Å": 6.8, "neighbours": 2, "spins": "opposed", "J_meV": -0.86}]}, "measured": ["Measured on BaCo2(AsO4)2 (R-3): Curie-Weiss temperature 35 K (single crystal, in the basal plane, Curie-Weiss fit above 150 K).", "Measured on BaCo2(AsO4)2 (R-3): Curie-Weiss temperature -90 K (single crystal, along c, Curie-Weiss fit above 150 K).", "Measured on BaCo2(AsO4)2 (R-3): Néel temperature 5.35 K.", "Measured on BaCo2(AsO4)2 (phase not stated): Néel temperature 5.4 K (approximate, incommensurate or helical order).", "Measured on BaCo2(AsO4)2 (R-3): Néel temperature 5.4 K (from the magnetic susceptibility, on a powder)."], "ground_state": {"method": "r²SCAN+U", "program": "dft", "energy_above_hull_meV_per_atom": 72, "magnetic_order": "antiferromagnetic"}, "notes_on_the_results": {"notes": ["They are fitted to E = −Σ J e·e over pairs of unit vectors, so a positive J favours parallel spins. There are 11 couplings, out to 6.8 Å, which take in those of longer bonds. The fit misses the energies by 0.01 meV per spin, where those energies span 3.0 meV per spin.", "All of one atom's couplings add up to: Co +2.44 meV. In such a sum each counts as positive where it favours this order. In the model, parallel spins lie 2.5 meV per spin above this order, with the structure held.", "In the model this order is stable against every small turn, so no spiral, canting or other order lies lower.", "The remaining notes are on the crystal's structure and ground state.", "The crystal lies 72 meV per atom above another structure of this formula, a measured one (COD 2219457) in space group R-3."]}, "run_times": {"this_property": ["r²SCAN+U single point, 20 runs (26 atoms, spin-polarised): from 14 s (30 k-points) to 39 s (32 k-points) on 16 vCPUs (Intel Xeon), summing to 7.7 min.", "r²SCAN+U single point, 2 runs (13 atoms, 60 k-points, spin-polarised): 20 to 31 s each on 4 vCPUs (AMD EPYC).", "UppASD, classical Heisenberg Monte Carlo temperature scan with the model's ground state and spin waves (4 spins and 30 couplings per cell, supercells of some thousands of spins): 20 s on 16 vCPUs (AMD EPYC).", "Together these used 2.2 vCPU-hours."]}}